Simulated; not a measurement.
{"formula": "MoFeB", "space_group": "Cmcm", "property": "magnetic ground state among collinear orders", "method": {"name": "r²SCAN", "program": "dft", "known_error": "On metals of V to Ni other than oxides and halides in our tests, it told rightly whether a magnet has a net moment or is an antiferromagnet in 82 of 96, made strong magnets' net moments 14% too large on average, and gave moments to 13 of 22 that have no magnetic order. Its competing phases and elements may have used any of our builds. Put on one zero, their energies agreed within 0.13 meV per atom in nine of ten, but about one magnetic run in fifty ended in another state."}, "notes": ["The moments are spins alone, and a site's is that within a sphere whose radius is about 0.4 of its atom's shortest bond.", "r²SCAN puts the magnetic metals Cr, Fe and Co too low in energy beside many of their compounds, so one that has been made can seem unstable, most of all where that element is among its competing phases.", "Plain r²SCAN's moments in the antiferromagnetic metals that we tested were about right where the measured ones are large, but 1 to 2 μB too high where those are about 2 μB or less. Plain r²SCAN also gives moments, small or large, to many metals that have no magnetic order."], "caution": "Some of these results are doubtful; see the notes after them.", "structure": {"cell": {"a": 3.099, "b": 13.837, "c": 3.03}, "sites": [["Mo", "4c", 0, 0.0897, 0.25], ["Fe", "4c", 0, 0.2955, 0.25], ["B", "4c", 0, 0.4643, 0.25]], "relaxed_in": "r²SCAN", "starting_structure": "a calculated one from the Alexandria database"}, "values": {"magnetic_order": "antiferromagnetic", "kind_of_order_is_decided_in_this_method": false, "net_moment_μB_per_formula_unit": 0.0, "site_moments_μB": {"Mo": [0.04, -0.04], "Fe": [2.65, -2.65]}, "list_of_orders": [{"order": "the ground state's order (spins opposed in none of the Fe–Fe pairs at 2.51 Å, none at 3.10 Å and all at 5.85 Å)", "energy_meV_per_magnetic_atom": -2.5}, {"order": "parallel spins", "energy_meV_per_magnetic_atom": 0}, {"order": "spins opposed in 1/4 of the Fe–Fe pairs at 2.51 Å, half at 3.10 Å and 1/4 at 5.85 Å", "energy_meV_per_magnetic_atom": 120}, {"order": "spins opposed in half of the Fe–Fe pairs at 2.51 Å, all at 3.10 Å and half at 5.85 Å", "energy_meV_per_magnetic_atom": 158}, {"order": "spins opposed in all of the Fe–Fe pairs at 2.51 Å, none at 3.10 Å and all at 5.85 Å", "energy_meV_per_magnetic_atom": 317}]}, "ground_state": {"method": "r²SCAN", "program": "dft", "energy_above_hull_meV_per_atom": 54}, "notes_on_the_results": {"notes": ["By their coarse meshes of k-points, the list's energies can be several meV off.", "Another structure of this formula, one built by analogy with a form of WFeB, in space group Pnma, lies 10 meV per atom below the crystal.", "The magnetic order is undecided, since the lowest states are too close to rank with confidence. One of them has a net moment of 2.5 μB per formula unit, and the values are for another. Spins are parallel out to 5.05 Å, and opposed in all of the Fe–Fe pairs at 5.86 Å and in none at 6.06 Å. The spins form (010) layers 1.3 to 5.7 Å apart, two up and two down.", "This is the lowest state found from 12 collinear starts. The list's distances and energies, per Fe, are from rougher runs with fewer k-points, on the structure relaxed from parallel spins. With the two compared states relaxed and with the full k-points, this state lies 4.0 meV per Fe below parallel spins. The list leaves out further states, from +193 up."]}}